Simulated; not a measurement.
{"formula": "C17H16N4S", "space_group": "P-1", "property": "effective masses", "method": {"name": "r²SCAN+rVV10 without spin–orbit coupling or phonons, as the bare bands' conductivity masses, averaged over each edge's carriers at 300 K", "program": "The DFT code and BoltzTraP2 26.3.1"}, "notes": ["A carrier's mass is the harmonic mean over directions.", "The distance to the next band is the least at one k-point, among the states within 0.1 eV of the edge.", "A density-of-states mass gives the effective density of states at 300 K, and can lie under the conductivity mass where a band isn't parabolic.", "Coordinates of k are in the reciprocal axes of the conventional cell."], "caution": "The crystal's structure or ground state is in some doubt; see the notes after the results.", "values": {"electron_mass_mₑ": 3.5, "electron_masses_by_direction_mₑ": {"at 5° from b": 1.6, "at 28° from [1−11]": 5.9, "at 16° from the normal to the ab plane": 25}, "electron_density_of_states_mass_mₑ": 3.9, "effective_density_of_conduction_states_at_300_K_per_cm3": 1.9e+20, "conduction_bottom_at": "zone-boundary point k = (0.5, 0.5, 0)", "distance_to_the_next_conduction_band_eV": 0.34, "hole_mass_mₑ": 8.8, "hole_masses_by_direction_mₑ": {"at 19° from c": 4.5, "at 20° from the normal to the bc plane": 16, "at 13° from b": 18}, "hole_density_of_states_mass_mₑ": 5.8, "effective_density_of_valence_states_at_300_K_per_cm3": 3.5e+20, "valence_top_at": "zone-boundary point k = (0.5, 0, 0)", "distance_to_the_next_valence_band_eV": 0.01}, "structure": {"cell": {"a": 8.428, "b": 8.834, "c": 11.233, "alpha": 77.63, "beta": 68.36, "gamma": 70.75}, "sites": [["C", "2i", 0.0017, 0.2949, 0.3682], ["C", "2i", 0.031, 0.8113, 0.4066], ["C", "2i", 0.0911, 0.7853, 0.5141], ["C", "2i", 0.1164, 0.8882, 0.2883], ["C", "2i", 0.1401, 0.3578, 0.3673], ["C", "2i", 0.157, 0.6947, 0.8809], ["C", "2i", 0.1944, 0.3213, 0.4777], ["C", "2i", 0.2252, 0.4554, 0.2622], ["C", "2i", 0.2286, 0.2841, 0.8795], ["C", "2i", 0.2422, 0.8364, 0.4952], ["C", "2i", 0.263, 0.935, 0.2736], ["C", "2i", 0.2667, 0.7542, 0.9271], ["C", "2i", 0.3268, 0.9076, 0.3778], ["C", "2i", 0.3357, 0.3715, 0.4786], ["C", "2i", 0.3616, 0.5062, 0.2645], ["C", "2i", 0.3555, 0.8764, 0.8332], ["C", "2i", 0.4195, 0.461, 0.3726], ["H", "2i", 0.0548, 0.3659, 0.1776], ["H", "2i", 0.0638, 0.9086, 0.2098], ["H", "2i", 0.085, 0.6114, 0.9478], ["H", "2i", 0.1342, 0.2372, 0.6689], ["H", "2i", 0.1795, 0.804, 1.0183], ["H", "2i", 0.1812, 0.4961, 0.1787], ["H", "2i", 0.2579, 0.9796, 0.8042], ["H", "2i", 0.2905, 0.8181, 0.5751], ["H", "2i", 0.3286, 0.9926, 0.1815], ["H", "2i", 0.3649, 0.6488, 0.955], ["H", "2i", 0.3746, 0.338, 0.5645], ["H", "2i", 0.4244, 0.582, 0.1835], ["H", "2i", 0.4434, 0.9436, 0.3656], ["H", "2i", 0.4233, 0.9212, 0.8783], ["H", "2i", 0.4519, 0.8226, 0.7468], ["H", "2i", 0.4699, 0.5019, 0.6279], ["N", "2i", 0.0294, 0.6821, 0.7434], ["N", "2i", 0.1099, 0.2373, 0.5849], ["N", "2i", 0.1441, 0.7408, 0.7678], ["N", "2i", 0.1549, 0.2963, 0.8054], ["S", "2i", 0.326, 0.2682, 0.9847]], "relaxed_in": "r²SCAN+rVV10", "starting_structure": "a measured one from the Crystallography Open Database"}, "ground_state": {"method": "r²SCAN+rVV10", "program": "dft", "energy_above_hull_meV_per_atom": 202, "magnetic_order": "none"}, "notes_on_the_results": {"notes": ["The remaining notes are on the crystal's structure and ground state.", "Its volume ends 6% smaller than in the measured structure from which it began. The calculation leaves out thermal and zero-point expansion.", "In our tests on crystals of molecules, so narrow a gap in r²SCAN+rVV10 was typically 25 to 40% narrower than HSE06's, which may itself be too narrow."], "on_the_method": {"known_error": "We have no test on crystals of molecules or on bands as narrow as its electrons' and holes', whose masses depend strongly on the functional, and whose real carriers often hop as small polarons."}}, "run_times": {"this_property": ["r²SCAN+rVV10 single point with band energies, 5 runs (76 atoms, 18 k-points): from 29 s (bands at 42 k-points) to 4.9 min (bands at 320 k-points) on 16 vCPUs (Intel Xeon), summing to 14 min.", "BoltzTraP2, band interpolation and Boltzmann transport (76 atoms, 8 bands, 538 irreducible k-points): 5 s on 4 vCPUs (AMD EPYC).", "Together these used 3.7 vCPU-hours."]}}